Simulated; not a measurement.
{"formula": "LuCo(CO3)2", "space_group": "R-3", "property": "orbital make-up of the electronic states", "method": {"name": "r²SCAN+U (U = 2.3 eV on Co), with Löwdin's projections of the states", "program": "our DFT code", "known_error": "In our tests on eleven compounds of Cr to Ni, VASP's U, which acts on other orbitals than our DFT code's, gave the d states 1 to 9 points more of the valence edge, in one made the lowest empty state another band's, and moved the d states' centre up by up to 0.4 eV and the anion's p down by up to 0.6 in the five where those were compared, while another choice of orbitals often changes a share by 10 to 60% of itself."}, "notes": ["Our DFT code projects the states on free atoms' orbitals, made orthogonal by Löwdin's method, and our own script averages over energy, so counts and shares are approximate.", "A shell's centre is the mean energy of the middle 80% of its filled states, over all its element's atoms, and its marks are the means around their 10% and 90% points. Its count includes its share of the bonds, so a formally empty shell has one too.", "Energies are from the valence-band top, and states are counted down to −12 eV. A shell may have gaps between its marks, so its centre is a mean and needn't be a level. Weight in a distant band can pull a mark far out, and the centre too.", "The U lowers the filled states of the shell that it acts on and raises the empty ones, so these figures depend on its size.", "The shares of the highest filled and the lowest empty state are means over any states that are degenerate with them. Those within 0.3 eV can differ, since a flatter band nearby can outweigh that state.", "The rest of the states lies in shells that aren't named, such as most elements' outer s, or in no orbital, as between the atoms. Most metals' empty p shells aren't projected on, so their neighbours' counts and shares take in part of that weight.", "The d shell of Lu is wide enough to take in part of the neighbours' states, so its weight in the filled states can be too high.", "r²SCAN puts Lu's filled 4f levels too high, so their centre is too shallow.", "These states are calculated without spin–orbit coupling, which would split Lu 4f.", "The remaining notes are on the crystal's structure and ground state.", "In our tests on oxides, the gap in r²SCAN with a U missed measured ones by 0.5 eV on average, and was about as often too wide as too narrow.", "r²SCAN+U can choose the wrong magnetic order, or give one to a crystal that really has none."], "caution": "Some of these results are doubtful; see the notes after them.", "structure": {"cell": {"a": 4.889, "c": 15.533}, "sites": [["Lu", "3a", 0, 0, 0], ["Co", "3b", 0, 0, 0.5], ["C", "6c", 0, 0, 0.2502], ["O", "18f", 0.0032, 0.2646, 0.7495]], "relaxed_in": "r²SCAN+U (U = 2.3 eV on Co)", "starting_structure": "a calculated one from the Alexandria database"}, "values": {"filled_shells": {"Lu 5d": {"electrons_per_atom": 1.1, "centre_eV": -7.5, "lower_mark_eV": -10.9, "upper_mark_eV": -4.4}, "Lu 4f": {"electrons_per_atom": 14.0, "centre_eV": -5.75, "lower_mark_eV": -6.2, "upper_mark_eV": -5.3}, "Co 3d": {"electrons_per_atom": 7.9, "centre_eV": -0.79, "lower_mark_eV": -2.3, "upper_mark_eV": 0.0}, "C 2p": {"electrons_per_atom": 1.4, "centre_eV": -9.73, "lower_mark_eV": -10.4, "upper_mark_eV": -8.3}, "O 2p": {"electrons_per_atom": 4.6, "centre_eV": -6.8, "lower_mark_eV": -10.4, "upper_mark_eV": -4.3}}, "shares_within_0.3_eV_of_the_valence_band_top_percent": {"Co 3d": 96, "O 2p": 2, "C 2p": 1, "Lu 5d": 1, "the rest": 1}, "shares_within_0.3_eV_of_the_conduction_band_bottom_percent": {"C 2p": 43, "Lu 5d": 36, "O 2p": 15, "Co 3d": 1, "the rest": 5}, "shares_of_the_highest_filled_state_percent": {"Co 3d": 96, "O 2p": 2, "the rest": 1}, "shares_of_the_lowest_empty_state_percent": {"C 2p": 43, "Lu 5d": 40, "O 2p": 13, "the rest": 4}}, "ground_state": {"method": "r²SCAN+U", "program": "our DFT code", "energy_above_hull_meV_per_atom": 142, "magnetic_order": "antiferromagnetic"}, "notes_on_the_results": {"notes": ["What a shell has below the lowest energy that is counted, as in the 2s bands of N, O and F, is left out, so its count can be short. That limit may run through a band here, so the marks and centres of C 2p and O 2p may depend on it."]}, "run_times": {"this_property": ["Our DFT code, r²SCAN+U single point with density of states (20 atoms, 90 k-points, 1,001-point k-mesh for the density of states, spin-polarised): 1.8 min on 16 vCPUs (Intel Xeon)."]}}